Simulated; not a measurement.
{"formula": "LiEu4B3N6", "space_group": "Im-3m", "property": "vacancy", "of": {"defect": "Li vacancy", "charge": 0}, "method": {"name": "r²SCAN supercell, relaxed in a fixed cell", "program": "dft", "known_error": "In 25 pure metals the vacancy's energy was 0.3 eV from the measured one on average and up to 1.1 eV off; no alloy or metallic compound was checked, and of magnetic compounds only two oxides, whose O vacancies were 0.3 and 0.9 eV too high."}, "notes": ["It is in a ferromagnetic supercell of 56 atoms that repeats every 10.4 Å.", "Without a U, a semilocal functional misjudges the 4f shell of Eu. So a vacancy that changes the number of 4f electrons may be 1 eV or more off, and in an oxide one that adds to them is probably too cheap.", "In the compound the chemical potential of Li is at most its element's, and wherever it is lower, the vacancy costs less by as much.", "The remaining notes are on the crystal's structure and ground state.", "r²SCAN can make the volume of a compound of divalent Eu 5% too small.", "r²SCAN can choose the wrong magnetic order in a metal."], "caution": "The crystal's structure or ground state is in some doubt; see the notes after the results.", "values": {"formation_energy_with_its_atom_put_in_its_element_eV": 1.05, "the_same_with_no_atom_moved_eV": 1.61, "element_as": "bcc Li (space group Im-3m)", "change_of_net_moment_muB": -1.0}, "structure": {"cell": {"a": 7.323}, "sites": [["Li", "2a", 0, 0, 0], ["Eu", "8c", 0.25, 0.25, 0.25], ["B", "6b", 0, 0.5, 0.5], ["N", "12e", 0.3163, 0, 0]], "relaxed_in": "r²SCAN", "starting_structure": "a measured one from the Crystallography Open Database"}, "ground_state": {"method": "r²SCAN", "program": "dft", "energy_above_hull_meV_per_atom": 0, "magnetic_order": "ferromagnetic"}, "notes_on_the_results": {"notes": ["Relaxing moves the nearest atoms: 6 N by 0.09 Å outwards.", "A learned potential (PET-OMat) gave DFT its first guess, and found no other low minimum by pushing the atoms around this vacancy.", "The remaining notes are on the crystal's structure and ground state.", "r²SCAN puts europium's filled 4f states too high, which often closes a gap, and then makes its magnetic order unreliable. In that functional the crystal's electrons nearly fill whole bands, so the real one may well be a semiconductor."]}, "run_times": {"this_property": ["The learned potential PET-OMat, relaxations of a supercell with a vacancy (55 atoms, 1 defect position): 62 s on 16 vCPUs (AMD EPYC).", "r²SCAN relaxation in a fixed cell, 2 runs (3×3×3 k-mesh, spin-polarised): 27 s (55 atoms, 5 steps) and 27 s (56 atoms, 4 steps) on 16 vCPUs (AMD EPYC).", "r²SCAN single point, 3 runs (spin-polarised): from 10 s (14 atoms, 864 k-points) to 61 s (55 atoms, 6×6×6 k-mesh) on 16 vCPUs (AMD EPYC), summing to 88 s.", "r²SCAN single point (14 atoms, 108 k-points, spin-polarised): 13 s on 4 vCPUs (AMD EPYC).", "Together these used 55 vCPU-minutes.", "Its runs, timed or not, include those on the perfect crystal, but not any shared ones behind its element's energy."]}}